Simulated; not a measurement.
{"film": "NiAl", "face": "NiAl(100)", "precursor": "NiCl2", "co_reactants": ["AlH(CH3)2"], "about": "A calculated cycle of thermal atomic layer deposition (ALD), in growth on one face of the film itself, so it says nothing of nucleation on another material. Its values are calculated, and use a measurement only where they say so. The precursor and the process may never have been tried, and volatility wasn't calculated. * marks an adsorbed species, (g) a gas and (s) a solid. Formulas show which atoms are joined, and no multiple bonds.", "caveat": "In rev-vdW-DF2's tests of this slab with Cl, CO and an adatom, a finer k-mesh than the energies' moved an energy of adsorption by up to 0.02 eV (1.4%), a wider cell (where the site was the same) by 0.007 eV (0.4%), and more held layers by 0.03 eV (1.9%), where the percentages are of those energies' mean size.", "series": ["Thermal ALD on NiAl(100) with AlH(CH3)2, in which the metal's precursor changes", "Thermal ALD on NiAl(100) from NiCl2, in which the co-reactant changes", "Thermal ALD from NiCl2 and AlH(CH3)2, in which the film or its face changes"], "conditions": "NiCl2 at 10 Pa for 2 s, then AlH(CH3)2 at 100 Pa for 10 s, each followed by 5 s in vacuum. Single NiCl2 units are in equilibrium with larger molecules, which are taken to land as such units with no barrier. Single AlH(CH3)2 units are in equilibrium with larger molecules, which are taken to land as such units with no barrier.", "method": {"slab": "The slab was cut from the crystal at rev-vdW-DF2's lattice (a = 2.881 Å), and is 8.6 Å thick, with its lowest 57% of atoms held and Al outermost. In rev-vdW-DF2 its surface energy is 26% above that of the lowest face that was tried, (110), at chemical potentials midway between those of the film's equilibria with its two neighbouring solids.", "dft": "Plane-wave PAW DFT in our DFT code. Each adsorbed fragment and each step was calculated alone on a slab about 11 to 14 Å wide. Learned potentials proposed poses and paths, and rev-vdW-DF2 gave the structures and the adsorbates' harmonic vibrations. r²SCAN+rVV10, optB88-vdW and RPBE are single points on those. optB88-vdW is close kin to rev-vdW-DF2, so their agreement shows little. RPBE has no dispersion, and can leave a molecule unbound on those structures, which acts as a false barrier to its landing, so its kinetics means little for bulky precursors.", "network": "The steps were listed by rule: the loss of each ligand, the scissions of small fragments, chosen transfers of H and of ligands, and the ways to volatile products. A step outside that list may be faster. A metal complex or silane that any of our cycles doses is taken only in the pose in which it lands, even where a step makes it on the face. Some have a form that is lower by 0.2 to about 2 eV, so such a step can be far too slow. No step here joins C* to C2*, which can matter. The co-reactant by itself runs on all this cycle's steps, which depend on the precursor's ligands, so its own deposit, and whether growth counts as self-limited, can differ greatly between cycles on one face.", "rates": "Harmonic transition-state theory, on the adsorbates' own modes less a saddle's lowest, with those under 50 cm⁻¹ raised to that, and ideal gases with their full entropy. There's no tunnelling, and equivalent paths count once. Diffusion and a molecule's landing in its adsorbed state are assumed to have no barrier. An atom joins or leaves a solid, with no barrier, as a bare adatom. On a flat face a lone one usually lies well above the solid, so the last ligand may leave more easily at a real step or island. A metal atom can also do so with one of the face's O, as at a kink, and in a further run with one halogen. Either can give etching, which may or may not be real. Where DFT's layers of a compound film's own elements, or of Al or Zn, gather into islands, atoms also pass straight between those and the solids, which can speed etching as well as growth, though a step's values are a lone adatom's. Other atoms first have to leave theirs.", "simulation": "Our own mean-field rate equations, with 15 sites a nm² and nothing fitted to measurements, ran from the clean face for up to 100 cycles. Residues can go on building up for thousands, so even a growth that isn't marked as still changing may later fall, or stop. By-products never return, one with a metal, Si or B but no C or H leaves no faster than its vapour pressure in that functional allows (where it isn't also a reactant, and the calculated solids and 100 Pa of O2 can make it up; RPBE's is often many powers of ten above the others', and can give false etching), and the face keeps its structure. In a cycle, residues stay on top and block the face, and a solid that their chemical potentials favour is only noted. The precursor was also run by itself, on the steps that all its cycles on this face share, and once more with its metal's carbides, nitrides, oxides and phosphides free to grow and one atomic layer of the film within reach. Any carbon of its own can also become graphite, with no barrier, in a third such run, and in no other. In those three its own O, and its N except on a nitride, are crowded as its other fragments are. No other solid has a surface of its own, so the model can miss the growth of an oxide that ends a real window. The cycles ended sooner only where they repeated exactly, or were very slow to integrate. Any others are marked as still changing if their deposit varied by over 5% plus 0.005 atoms a nm² in the last 30, unless they swing. A swing's mean can depend on the time steps. The metal and each calculated compound of the film's two elements can grow, with no barrier to nucleation or to mixing, though a bare metal atom reaches a compound only through its pure solid, and one atomic layer of the earlier film can react in each cycle, or in the whole of a reactant's run by itself. Many windows rest on that depth. Bare foreign adatoms that are under 1e-20 a site name no solid, unless the face also holds islands of them, or bare carbon chains.", "crowding": "A fragment's binding weakens as in DFT's layers of it, or of one with the same two or more atoms other than H, and steeply beyond the densest, which a small cell can make too sharp for a large ligand. Any other, and NH3, is raised by the layer's spreading pressure times its van der Waals footprint, and if it's volatile by at most its binding. Any attraction in DFT's layers is left out, unless single atoms gather into islands. A gas with a calculated vapour pressure counts as volatile above 1e-4 Pa, a sharp switch that can itself start or stop the growth. Only this cycle's own layers lend their curves, so another cycle on this face may crowd the same fragment differently. A molecule that may lie on top of the layer takes almost no room, so one that evaporates slowly can pile up past a layer. A metal complex's saddle is raised as its reactants are, and any other by the mean of its two sides. There are no hydrogen bonds between unlike species, so NH3 and H2O are hindered too much. In 5678 of our rev-vdW-DF2 calculations of a fragment or a saddle in a layer of another, made after this rule was chosen, the mean rise was 0.52 eV, and 0.80 eV by this rule, whose mean error was 0.50 eV (77% of the rises' mean size). 40% of those layers were of O, CO, Cl or F, and 75% on pure metals. A full layer can jam, since a step's products need their whole size in it, which can give a false lack of growth. Growth can be very sensitive to those sizes: making one residue 7% smaller cut one cycle's a hundredfold, and giving fragments that differ only in H their own sizes, in place of one, moved some onsets by over 200 K, in several functionals alike. The model also assumes that H crowds only H, that bare metal atoms crowd only each other, that a co-reactant's own O, N, halogen, Si, B, Al or Zn species crowd only each other (but for O beside a halide or oxide precursor), and that all the rest crowd each other. In DFT's layers those groups do crowd each other. The assumption stands in for a real layer's defects and for reactions on top of it, so the groups' amounts can add up to more than a real face holds. One further run has a single group."}, "checks_against_measurements": ["This model missed our pass mark against published processes (70% of each outcome right, and temperatures within 50 K, better than guessing their median and 75% in order). So did an earlier version, whose cases guided its changes. It ran at its own doses, on flat faces, and is fitted to no case, but wasn't built blind to any. Growth counted, self-limited or not, at any temperature that the paper tried, unless one foreign solid stayed favoured. The figures are rev-vdW-DF2's. Its new cases are too few for a pass. Of 6 processes that grew the metal, it grew it in 3, but all of those are just old cases with one more dose. In 6 that grew an oxide or a nitride, it grew no metal, but nothing else either. For 7 precursors, its temperatures of decomposition were a mean 219 K from the published ones (42% of the absolute temperature; +162 K with its sign), or 120 K (23%; +40 K) if their carbon can become graphite, against 85 K for guessing their median. Many of the published ones are only upper bounds, and one is disputed. On the old cases, which are no test of the changes, it grew the metal in 19 of the 24 that did (RPBE in 4, and rev-vdW-DF2 in 2 if every adsorbate crowds every other), and wrongly in 3 of the 11 that didn't. It was off by 78 K (16%; +58 K) in 18 lowest reported temperatures of growth, against 47 K for guessing, and by 267 K (50%; +255 K) in 8 of decomposition, or 126 K (24%; +37 K) with graphite, against 86 K. Temperatures outside 50 to 650 °C count as those ends, and without graphite 9 of the 15 precursors didn't decompose below 650 °C. Most of the processes that grew the metal burn the ligands of Ru, Rh or Ir, and none confirms the model's growth from a chloride, or of a silicide or an aluminide.", "The model also missed our pass mark on published processes for Co, Cu, Ni, Pt, W and four nitrides, with no silicide or aluminide among them. They were listed beforehand, but the model was then changed after runs on closely related cycles, and a few weren't calculated. In rev-vdW-DF2 it grew the metal in 13 of 15 that did (7 if every adsorbate crowds every other, and 4 in RPBE), though two of those were only a Cu precursor's own decomposition. The count stayed at 13 until more of nitrogen's steps were added, which made it 14, but that came after these results had been seen, so the gain is no test. It grew the metal in just 2 of 12 more that had been set aside as poorer tests. It grew a conducting nitride in 2 of 10 that did, and only from 450 °C. Of 28 that gave an oxide, another nitride or nothing, it wrongly grew the conductor in 11 (4 with that crowding), and nothing in 14. With O₂ or O₃ as the only co-reactant, all 12 processes of Co, Cu, Ni and W really gave oxides, but it gave the metal in 7. It was off by a mean 122 K (23% of the absolute temperature; +89 K with its sign) in 11 lowest reported temperatures of growth, most of all on the nitrides, against 79 K for guessing their median. In 11 temperatures of decomposition, many only bounds and none on Cu or Ni, it was off by 264 K (51%; +264 K), or 135 K (26%; +84 K) with graphite, against 66 K. Those figures count as 650 °C the 2 that didn't grow below that, and the 7 that didn't decompose (1 with graphite).", "Against the tabulated enthalpies of 26 whole reactions of 12 precursors (halides, carbonyls and RuO₄), for each molecule of precursor, the mean absolute error was 1.57 eV (47% of the mean size) in rev-vdW-DF2, 1.59 (47%) in r²SCAN+rVV10, 1.94 (57%) in optB88-vdW and 1.76 (52%) in RPBE. Every one was too far uphill in every method, so the methods' spread doesn't show this error. VASP repeated three of them in all but RPBE, and was a further 0.05 to 0.36 eV uphill (2% to 13% of the error). In rev-vdW-DF2, 93 differences between them of over 0.3 eV (5.1 on average) were 15% off, and 95% had the right sign. So rev-vdW-DF2 missed our pass mark (0.5 eV and 15%). For 3 that burn two precursors' ligands, the mean absolute error was 5.53 eV (8.9% of the mean size) in rev-vdW-DF2, 4.46 (7.1%) in r²SCAN+rVV10, 5.67 (9.1%) in optB88-vdW and 4.88 (7.8%) in RPBE. So rev-vdW-DF2 missed our pass mark (the same).", "Against 15 barriers of small molecules on Ru, Rh, Ir and NiAl, derived from measurements (three are those of functionals that match molecular beams, one of them RPBE), the mean absolute error was 0.41 eV (46% of the mean size) in rev-vdW-DF2, 0.50 (55%) in r²SCAN+rVV10, 0.35 (39%) in optB88-vdW and 0.16 (18%) in RPBE. On average rev-vdW-DF2 put the 7 from the gas 0.56 eV (77%) too low, the 5 splittings on the surface 0.29 eV (31%) too low and the 3 recombinations 0.28 eV (22%) too high. In rev-vdW-DF2, 29 differences between them of over 0.2 eV (0.87 on average) were 58% off, and 86% had the right sign. So rev-vdW-DF2 missed our pass mark (0.2 eV and 25%, with differences under 50% off and 85% right in sign). RPBE met it. Trends between faces are barely tested. No measured case had a halogen, a precursor or a large ligand, or was on Mo or a silicide.", "Against 9 binding energies of H, O and small molecules on Ru, Rh and Ir, derived from measurements, the mean absolute error was 0.33 eV (29% of the mean size) in rev-vdW-DF2, 0.49 (43%) in r²SCAN+rVV10, 0.33 (29%) in optB88-vdW and 0.29 (25%) in RPBE. In rev-vdW-DF2, all of them were too strong. RPBE's error is mostly that of NH₃ and two alkanes, which it binds too weakly or not at all. In rev-vdW-DF2, 7 differences between them of over 0.2 eV (0.61 on average) were 25% off, and 100% had the right sign. So rev-vdW-DF2 missed our pass mark (0.2 eV and 25%, with differences under 50% off and 85% right in sign). Trends between faces are barely tested. No measured case had a halogen, a precursor or a large ligand, or was on Mo or a compound."], "this_network": {"fragments": 47, "steps": {"with a saddle": 68, "with no saddle on their lowest proposed path": 3, "with an estimated top": 4, "dropped, since a fragment of theirs falls apart by itself": 2, "left out for want of a value": 1}, "layers": 11, "left_out": ["AlCl* + H* → Al* + HCl*"]}, "how_steps_are_given": "Each functional's list is the reaction energy and the barrier (electronic, in eV), and log10 of the rate constant per second at 200, 300 and 400 °C. All are for the bare face, and count from reactants that lie apart, so crowding changes them. A rate is the constant times each reactant's coverage, and a landing's is for one site at its dose's pressure. The bonds and the prefactor are rev-vdW-DF2's, and the prefactor goes with the electronic barrier at 300 °C. The lists of fastest steps rank only scissions, chosen transfers and desorption, and not additions or most other reverse steps, which may be faster.", "cycle": {"simulation": "rev-vdW-DF2's at 50 °C", "outcome": "growth, off the film's composition; the co-reactant by itself, from the clean face, goes on depositing its own metal", "its last cycle's balance for each Ni atom, to two figures, without traces but with side reactions, which an endless supply of gas can make huge": "0.81 [AlH(CH3)2]2(g) + 6.3 AlH(CH3)2(g) + 0.5 [NiCl2]2(g) → 0.31 Ni2Al3(s) + 0.38 NiAl3(s) + 4.4 Al(CH3)3(g) + 1.3 Al(CH3)2Cl(g) + 0.16 Al(CH3)Cl2(g) + 0.061 AlH(CH3)Cl(g) + 3.8 H2(g) + 0.32 HCl(g)", "doubt": "For its gases to leave at 50 °C, the model's crowding has to weaken their binding: HCl's by at least 1.5 eV. On a real face they may stay, or react in another way.", "route": "One closed route along that cycle's net flows, for one unit of Ni2Al3. Others run beside it, so its net reaction needn't be the balance.", "net": {"reaction": "13/2 [AlH(CH3)2]2(g) + [NiCl2]2(g) → Ni2Al3(s) + 6 Al(CH3)3(g) + 4 Al(CH3)2Cl(g) + 13/2 H2(g)", "electronic energy, and free energy at 200, 300 and 400 °C with each gas at 1 bar, in eV": {"rev-vdW-DF2": [-5.49, -11.76, -12.96, -14.16], "r²SCAN+rVV10": [-4.32, -10.59, -11.78, -12.98], "optB88-vdW": [-4.81, -11.08, -12.28, -13.48], "RPBE": [-5.37, -11.64, -12.84, -14.04]}, "agreement": "The functionals agree on the sign at 300 °C, where they differ by up to 1.18 eV, or 9% of its mean size.", "by_other_methods": {"about": "Enthalpy at 298 K, partly from measurement. The gases and the solid's free atoms are in each method, in Gaussians, with rev-vdW-DF2's vibrations. The atoms condense by their elements' measured enthalpies of sublimation (CRC Handbook, 2000), and a compound forms from its elements in rev-vdW-DF2. It has no spin–orbit coupling, whose lowering of a heavy atom would put deposition further downhill. No rate or simulation uses it. Against the tabulated enthalpies of 12 reductions of gaseous halides and oxides by H₂, the mean absolute error was 0.46 eV (20% of the mean size) in ωB97M-V, 0.55 (23%) in ωB97M(2) and 0.35 (15%) in CCSD(T). So ωB97M-V missed our pass mark (0.5 eV and 15%). On the 26 reactions by which the slabs' methods were checked, the mean absolute error was 0.72 eV (21% of the mean size) in ωB97M-V, 0.85 (25%) in ωB97M(2) and 0.32 (9.4%) in CCSD(T). On the 3 that burn ligands, the mean absolute error was 1.68 eV (2.7% of the mean size) in ωB97M-V, 1.68 (2.7%) in ωB97M(2) and 0.32 (2.1%) in CCSD(T) (on the 1 that gave a value). No scored case had Rh or Ir. The double hybrid ωB97M(2) can break down on Ni and Co complexes: it gives 4.0 eV for Ni(CO)4 → Ni + 4 CO, over twice CCSD(T)'s 1.9. No scored case had Co.", "enthalpy_at_25_°C_eV": {"ωB97M-V": -5.09, "ωB97M(2)": -4.55}}}, "doses": [{"dose": "NiCl2", "sum": "[NiCl2]2(g) + 2 Al* → 2 NiAl(s) + 4 Cl*", "steps": [{"step": "[NiCl2]2(g) → 2 NiCl2*", "rev-vdW-DF2": [-9.99, 0.0, 3.5, 2.4, 1.1], "r²SCAN+rVV10": [0.0], "optB88-vdW": [-10.05, 0.0, 3.4, 2.2, 0.9], "RPBE": [-8.23, 0.0, 0.0, -1.1, -2.0]}, {"step": "NiCl2* → NiCl* + Cl*", "times": "2", "rev-vdW-DF2": [-0.15, 0.16, 10.9, 11.2, 11.5], "r²SCAN+rVV10": [-0.08, 0.22, 10.3, 10.8, 11.0], "optB88-vdW": [-0.17, 0.16, 11.0, 11.3, 11.5], "RPBE": [-0.2, 0.15, 11.1, 11.3, 11.5], "bonds_at_the_saddle": "Ni–Cl 2.92 Å", "log10_prefactor": 12.7}, {"step": "NiCl* → Ni* + Cl*", "times": "2", "rev-vdW-DF2": [-0.03, 0.32, 9.2, 9.8, 10.2], "r²SCAN+rVV10": [0.07, 0.41, 8.3, 9.0, 9.5], "optB88-vdW": [-0.06, 0.31, 9.3, 9.9, 10.3], "RPBE": [-0.04, 0.34, 9.0, 9.6, 10.1], "bonds_at_the_saddle": "Ni–Cl 2.93 Å", "log10_prefactor": 12.6}, {"step": "Ni* → Ni(s)", "times": "2", "reaction_energy_eV": {"rev-vdW-DF2": 0.21, "r²SCAN+rVV10": -0.05, "optB88-vdW": 0.28, "RPBE": 0.38}}, {"step": "1/3 Ni(s) + Al* → 1/3 NiAl3(s)", "times": "6", "reaction_energy_eV": {"rev-vdW-DF2": -0.03, "r²SCAN+rVV10": -0.04, "optB88-vdW": 0.03, "RPBE": -0.04}}, {"step": "1/2 NiAl3(s) → 1/2 NiAl(s) + Al*", "times": "4", "reaction_energy_eV": {"rev-vdW-DF2": -0.35, "r²SCAN+rVV10": -0.35, "optB88-vdW": -0.4, "RPBE": -0.33}}]}, {"dose": "AlH(CH3)2", "sum": "2 NiAl(s) + 13/2 [AlH(CH3)2]2(g) + 4 Cl* → Ni2Al3(s) + 6 Al(CH3)3(g) + 4 Al(CH3)2Cl(g) + 2 Al* + 13/2 H2(g)", "steps": [{"step": "[AlH(CH3)2]2(g) → 2 AlH(CH3)2*", "times": "13/2", "rev-vdW-DF2": [-2.8, 0.0, 4.8, 4.4, 2.9], "r²SCAN+rVV10": [-3.14, 0.0, 4.9, 4.8, 4.2], "optB88-vdW": [-2.72, 0.0, 4.8, 4.5, 3.1], "RPBE": [-1.59, 0.0, 4.7, 3.1, 1.5]}, {"step": "AlH(CH3)2* → Al(CH3)2* + H*", "times": "6", "rev-vdW-DF2": [-0.11, 0.43, 9.4, 10.1, 10.6], "r²SCAN+rVV10": [-0.07, 0.52, 8.3, 9.2, 9.9], "optB88-vdW": [-0.13, 0.42, 9.4, 10.1, 10.6], "RPBE": [-0.17, 0.42, 9.4, 10.1, 10.6], "bonds_at_the_saddle": "Al–H 3.35 Å", "log10_prefactor": 13.8}, {"step": "AlH(CH3)2* → AlH(CH3)* + CH3*", "times": "7", "rev-vdW-DF2": [-0.66, 0.0, 12.6, 12.6, 12.6], "r²SCAN+rVV10": [-0.63, 0.02, 12.4, 12.4, 12.4], "optB88-vdW": [-0.71, 0.0, 12.7, 12.7, 12.7], "RPBE": [-0.81, 0.0, 12.7, 12.7, 12.6], "bonds_at_the_saddle": "Al–C 2.36 Å", "log10_prefactor": 12.6}, {"step": "AlH(CH3)* → Al(CH3)* + H*", "times": "4", "rev-vdW-DF2": [-0.27, 0.37, 9.7, 10.3, 10.8], "r²SCAN+rVV10": [-0.23, 0.46, 8.7, 9.5, 10.1], "optB88-vdW": [-0.31, 0.37, 9.7, 10.4, 10.8], "RPBE": [-0.34, 0.35, 9.9, 10.5, 10.9], "bonds_at_the_saddle": "Al–H 2.79 Å", "log10_prefactor": 13.6}, {"step": "Al(CH3)* + Cl* → Al(CH3)Cl*", "times": "4", "rev-vdW-DF2": [0.55, 0.65, 5.8, 7.0, 7.8], "r²SCAN+rVV10": [0.61, 0.77, 4.5, 5.9, 7.0], "optB88-vdW": [0.54, 0.63, 6.0, 7.2, 8.0], "RPBE": [0.64, 0.72, 5.0, 6.3, 7.3], "bonds_at_the_saddle": "Al–Cl 2.99 Å", "log10_prefactor": 12.7}, {"step": "Al(CH3)2* + CH3* → Al(CH3)3*, with no saddle by assumption", "times": "6", "note": "Many starts of Al(CH3)3* fell apart as they relaxed on the learned potential PET-MAD, so the simulation lets it split and rejoin with no saddle, beside any path that has one. DFT didn't test that.", "reaction_energy_eV": {"rev-vdW-DF2": 0.74, "r²SCAN+rVV10": 0.69, "optB88-vdW": 0.77, "RPBE": 0.96}}, {"step": "Al(CH3)3* → Al(CH3)3(g)", "times": "6", "rev-vdW-DF2": [1.49, 1.49, 3.5, 6.1, 7.9], "r²SCAN+rVV10": [1.74, 1.74, 0.9, 3.9, 6.0], "optB88-vdW": [1.47, 1.47, 3.7, 6.2, 8.0], "RPBE": [0.5, 0.5, 13.0, 13.1, 13.1], "log10_prefactor": 19.2}, {"step": "Al(CH3)Cl* + CH3* → Al(CH3)2Cl*", "times": "4", "rev-vdW-DF2": [0.46, 0.46, 6.7, 7.5, 8.1], "r²SCAN+rVV10": [0.4, 0.42, 7.2, 7.9, 8.4], "optB88-vdW": [0.49, 0.49, 6.5, 7.4, 8.0], "RPBE": [0.6, 0.6, 5.3, 6.3, 7.1], "bonds_at_the_saddle": "Al–C 2.42 Å", "log10_prefactor": 11.6}, {"step": "Al(CH3)2Cl* → Al(CH3)2Cl(g)", "times": "4", "rev-vdW-DF2": [1.97, 1.97, -2.6, 0.9, 3.4], "r²SCAN+rVV10": [2.16, 2.16, -4.6, -0.7, 2.0], "optB88-vdW": [2.01, 2.01, -3.0, 0.6, 3.1], "RPBE": [1.07, 1.07, 7.0, 8.8, 10.1], "log10_prefactor": 18.2}, {"step": "AlH(CH3)* + H* → AlH2(CH3)*", "times": "3", "rev-vdW-DF2": [0.14, 0.52, 7.7, 8.6, 9.3], "r²SCAN+rVV10": [0.11, 0.58, 7.0, 8.1, 8.8], "optB88-vdW": [0.16, 0.54, 7.5, 8.4, 9.1], "RPBE": [0.2, 0.56, 7.2, 8.2, 8.9], "bonds_at_the_saddle": "Al–H 3.11 Å", "log10_prefactor": 13.2}, {"step": "AlH2(CH3)* → AlH2* + CH3*", "times": "3", "note": "Its lowest proposed path had no saddle. Any further barrier is the height of a pose on that path over the lowest one.", "rev-vdW-DF2": [-0.07, 0.62, 6.1, 7.3, 8.2], "r²SCAN+rVV10": [-0.02, 0.65, 5.8, 7.0, 7.9], "optB88-vdW": [-0.1, 0.64, 5.9, 7.2, 8.0], "RPBE": [-0.03, 0.77, 4.5, 6.0, 7.0], "log10_prefactor": 12.8}, {"step": "AlH2* → AlH* + H*", "times": "3", "rev-vdW-DF2": [-0.29, 0.29, 9.9, 10.4, 10.7], "r²SCAN+rVV10": [-0.25, 0.37, 9.1, 9.7, 10.2], "optB88-vdW": [-0.33, 0.31, 9.7, 10.2, 10.6], "RPBE": [-0.35, 0.41, 8.6, 9.3, 9.8], "bonds_at_the_saddle": "Al–H 2.90 Å", "log10_prefactor": 13.0}, {"step": "AlH* → Al* + H*", "times": "3", "rev-vdW-DF2": [-0.28, 0.42, 8.7, 9.4, 10.0], "r²SCAN+rVV10": [-0.34, 0.47, 8.2, 9.1, 9.7], "optB88-vdW": [-0.27, 0.46, 8.3, 9.1, 9.7], "RPBE": [-0.15, 0.58, 7.0, 8.1, 8.8], "bonds_at_the_saddle": "Al–H 2.79 Å", "log10_prefactor": 13.2}, {"step": "2 NiAl(s) + Al* → Ni2Al3(s)", "reaction_energy_eV": {"rev-vdW-DF2": 0.03, "r²SCAN+rVV10": 0.02, "optB88-vdW": 0.0, "RPBE": 0.05}}, {"step": "2 H* → H2*", "times": "13/2", "rev-vdW-DF2": [1.0, 1.2, 0.7, 2.9, 4.5], "r²SCAN+rVV10": [1.13, 1.35, -0.9, 1.6, 3.4], "optB88-vdW": [1.07, 1.28, -0.2, 2.2, 3.9], "RPBE": [0.84, 1.16, 1.1, 3.3, 4.8], "bonds_at_the_saddle": "H–H 0.83 Å", "log10_prefactor": 13.5}, {"step": "H2* → H2(g)", "times": "13/2", "rev-vdW-DF2": [0.04, 0.04, 11.3, 11.2, 11.1], "r²SCAN+rVV10": [0.03, 0.03, 11.4, 11.3, 11.2], "optB88-vdW": [0.05, 0.05, 11.2, 11.1, 11.0], "RPBE": [0.0, 0.0, 11.7, 11.5, 11.4], "log10_prefactor": 11.5}]}]}, "competing_reactions": {"fastest_steps_of_each_reactant_and_ligand": {"NiCl2*": [{"step": "NiCl2* → NiCl* + Cl*", "values": "as above"}, {"step": "AlH(CH3)2* + NiCl2* → AlH(CH3)2Cl* + NiCl*", "rev-vdW-DF2": [0.01, 0.33, 8.8, 9.4, 9.8], "r²SCAN+rVV10": [0.18, 0.38, 8.2, 8.9, 9.4], "optB88-vdW": [-0.05, 0.3, 9.1, 9.6, 10.0], "RPBE": [0.04, 0.43, 7.6, 8.4, 9.0], "bonds_at_the_saddle": "Ni–Cl 3.06 Å, Al–Cl 3.72 Å", "log10_prefactor": 12.2}, {"step": "Al(CH3)2* + NiCl2* → Al(CH3)2Cl* + NiCl*", "note": "In DFT further bonds parted beyond its top.", "rev-vdW-DF2": [0.03, 0.43, 7.9, 8.7, 9.3], "r²SCAN+rVV10": [0.15, 0.53, 6.8, 7.8, 8.5], "optB88-vdW": [-0.03, 0.4, 8.2, 9.0, 9.5], "RPBE": [0.06, 0.55, 6.6, 7.7, 8.4], "bonds_at_the_saddle": "Ni–Cl 3.26 Å, Al–Cl 4.01 Å", "log10_prefactor": 12.5}, {"step": "NiCl2* → NiCl2(g)", "rev-vdW-DF2": [5.54, 5.54, -41.1, -30.9, -23.8], "r²SCAN+rVV10": [5.37, 5.37, -39.3, -29.5, -22.6], "optB88-vdW": [5.55, 5.55, -41.2, -31.0, -23.9], "RPBE": [4.45, 4.45, -29.5, -21.4, -15.7], "log10_prefactor": 17.7}], "AlH(CH3)2*": [{"step": "AlH(CH3)2* → AlH(CH3)* + CH3*", "values": "as above"}, {"step": "AlH(CH3)2* → Al(CH3)2* + H*", "values": "as above"}, {"step": "AlH(CH3)2* + NiCl2* → AlH(CH3)2Cl* + NiCl*", "values": "as above"}, {"step": "AlH(CH3)2* → AlH(CH3)2(g)", "rev-vdW-DF2": [2.17, 2.17, -4.7, -0.8, 1.9], "r²SCAN+rVV10": [2.44, 2.44, -7.5, -3.2, -0.1], "optB88-vdW": [2.15, 2.15, -4.4, -0.6, 2.1], "RPBE": [1.47, 1.47, 2.8, 5.3, 7.1], "log10_prefactor": 18.3}], "CH3*": [{"step": "CH3* → CH2* + H*", "rev-vdW-DF2": [-0.2, 1.3, -0.3, 1.8, 3.4], "r²SCAN+rVV10": [-0.18, 1.35, -0.9, 2.9], "optB88-vdW": [-0.26, 1.34, -0.7, 1.5, 3.0], "RPBE": [-0.08, 1.41, -1.5, 0.8, 2.5], "bonds_at_the_saddle": "C–H 1.59 Å", "log10_prefactor": 13.2}, {"step": "CH3* → CH3(g)", "rev-vdW-DF2": [2.71, 2.71, -12.1, -7.3, -4.0], "r²SCAN+rVV10": [2.61, 2.61, -11.1, -6.5, -3.3], "optB88-vdW": [2.72, 2.72, -12.2, -7.4, -4.1], "RPBE": [2.31, 2.31, -7.9, -3.9, -1.0], "log10_prefactor": 16.5}]}, "the_precursor_alone": {"about": "One dose and purge of the precursor on the clean face at 400 °C, in rev-vdW-DF2's simulation.", "gases_given_off_less_taken_up_per_nm2": {"NiCl2(g)": -22, "Cl2(g)": 7.1, "AlCl3(g)": 4.1, "[NiCl2]2(g)": -0.071}, "left_on_each_nm2": {"Ni*": 12, "Cl*": 6.5, "AlCl3*": 3.1, "NiCl2*": 0.98}, "doubt": "For its gases to leave at 400 °C, the model's crowding has to weaken their binding: Cl2's by at least 3.6 eV. On a real face they may stay, or react in another way.", "one_of_its_routes": "NiCl2(g) → Ni(s) + Cl2(g)", "steps": [{"step": "NiCl2(g) → NiCl2*", "rev-vdW-DF2": [-5.54, 0.0, 3.4, 3.8, 3.8], "r²SCAN+rVV10": [-5.37, 0.0, 3.2, 3.8, 3.8], "optB88-vdW": [-5.55, 0.0, 3.5, 3.8, 3.8], "RPBE": [-4.45, 0.0, 3.9, 3.8, 3.8]}, {"step": "NiCl2* → NiCl* + Cl*", "values": "as above"}, {"step": "NiCl* → Ni* + Cl*", "values": "as above"}, {"step": "2 Cl* → Cl2(g)", "note": "No minimum was found for Cl2*, whose pieces stand for it.", "rev-vdW-DF2": [5.8, 5.8, -45.7, -35.1, -27.7], "r²SCAN+rVV10": [6.28, 6.28, -50.9, -39.3, -31.3], "optB88-vdW": [5.9, 5.9, -46.8, -36.0, -28.4], "RPBE": [5.17, 5.17, -39.0, -29.6, -23.0], "log10_prefactor": 15.9}, {"step": "Ni* → Ni(s)", "values": "as above"}]}, "by_thermodynamics": {"about": "Each reactant's most favourable overall reaction by itself or with the film, whatever its rate, among the calculated solids and this network's gases, by rev-vdW-DF2's free energy at 300 °C.", "NiCl2": {"reaction": "19/6 NiAl(s) + NiCl2(g) → 5/6 Ni5Al3(s) + 2/3 AlCl3(s)", "electronic energy, and free energy at 200, 300 and 400 °C with each gas at 1 bar, in eV": {"rev-vdW-DF2": [-3.9, -2.82, -2.61, -2.4], "r²SCAN+rVV10": [-3.54, -2.46, -2.25, -2.04], "optB88-vdW": [-4.05, -2.97, -2.76, -2.55], "RPBE": [-2.56, -1.48, -1.27, -1.06]}, "agreement": "The functionals agree on the sign at 300 °C, where they differ by up to 1.49 eV, or 67% of its mean size."}, "AlH(CH3)2": {"reaction": "2 NiAl(s) + AlH(CH3)2(g) → Ni2Al3(s) + 1/4 C(s) + 7/4 CH4(g)", "electronic energy, and free energy at 200, 300 and 400 °C with each gas at 1 bar, in eV": {"rev-vdW-DF2": [-2.04, -1.97, -1.98, -1.99], "r²SCAN+rVV10": [-2.14, -2.07, -2.08, -2.09], "optB88-vdW": [-1.98, -1.91, -1.92, -1.93], "RPBE": [-1.93, -1.87, -1.88, -1.88]}, "agreement": "The functionals agree on the sign at 300 °C, where they differ by up to 0.20 eV, or 10% of its mean size."}}, "decomposition_in_the_gas": {"method": "Single points in Gaussian bases in our DFT code, on PBE0-D3(BJ) structures, for the single steps that a search with the learned potential OrbMol-v2 found likeliest. Saddles have transition-state theory's rates, and bonds that break without one a ceiling, from rejoining at every collision. The rates are for 10 Pa of the vapour in 100 Pa of N2, and are forward ones alone, so less is lost where the products rejoin. Surfaces, chains and routes of several steps aren't counted, and can be far faster. Against 5 measured rates of silanes' and aluminium alkyls' eliminations at high pressure, the rates were off by a mean factor of 18.1 in ωB97M-V, 19.8 in PBE0-D3(BJ) and 86.0 in r²SCAN-D4. As free-energy barriers, in ωB97M-V, 8 differences between them of over 0.2 eV (0.68 on average) were 29% off, and 100% had the right sign. So ωB97M-V missed our pass mark (tenfold, with differences under 50% off and 85% right in sign). No transition metal's rate was checked, nor the slowing at low pressure. These rates aren't in the simulation.", "NiCl2": {"fastest_at_400_°C": "NiCl2 → NiCl + Cl", "doubts": ["These are the rates of the route through single NiCl2 alone, and neither the vapour's rate nor a ceiling on it: at 300 °C it's mostly oligomers, which may decompose far faster by themselves."], "log10 of the calculated channels' forward rate per second at 200, 300 and 400 °C": {"ωB97M-V": [-29.8, -21.9, -16.8], "PBE0-D3(BJ)": [-31.4, -23.2, -17.9], "r²SCAN-D4": [-35.1, -26.2, -20.6], "ωB97M(2)": [-28.6, -20.9, -16.0], "CCSD(T)": [-32.5, -24.1, -18.7]}, "notes_on_the_results": {"doubts": ["The splitting of Ni2Cl4 isn't counted as decomposition. In ωB97M-V, under 0.1% of the formula units in 10 Pa are single NiCl2 at 100 °C, and 96.7% at 400 °C. The total lacks their reactions with each other, and the oligomers' own channels."]}}, "AlH(CH3)2": {"fastest_at_400_°C": "AlH(CH3)2 → AlH(CH3) + CH3", "log10 of a ceiling on the calculated channels' forward rate per second at 200, 300 and 400 °C": {"ωB97M-V": [-20.9, -14.0, -9.5], "PBE0-D3(BJ)": [-19.9, -12.5, -7.8], "r²SCAN-D4": [-18.8, -11.5, -6.9], "ωB97M(2)": [-21.1, -13.9, -9.3], "CCSD(T)": [-20.2, -13.2, -8.7]}, "notes_on_the_results": {"doubts": ["The splitting of Al2H2(CH3)4 or Al3H3(CH3)6 isn't counted as decomposition. In ωB97M-V, under 0.1% of the formula units in 10 Pa are single AlH(CH3)2 at 100 °C, and 99.9% at 400 °C. The total lacks their reactions with each other, and the oligomers' own channels."]}}}}, "simulated_growth": {"about": "Simulated every 25 °C. Growth is the metal's atoms a nm² in the last cycle, and counts from 0.15. It's unlimited, as in chemical vapour deposition, if it's over 30 or if a dose of the precursor by itself still deposits over a quarter as much after 200 to 1,900 s of it, on the shared steps, which lack any traps or routes that this cycle's add. That deposit may then still be changing, by tenfold or more. What one reactant deposits otherwise is named at about that share, and etching is a net loss of the metal. Such rates assume an endless supply of gas. Self-limited growth needn't be saturated, since the cycle may clear the residues that stop a reactant by itself. A window is where growth is self-limited, the metal's share of the deposit is within 9 at.% of the film's, the precursor doesn't go on depositing with its residues, and no foreign solid is named. One is named only if it's favoured at the end of every dose (in unlimited growth, of the precursor's), among the elements and the incomplete set of compounds, nearly all binary, that were calculated. The face also has to hold over one atom a nm² of each of its foreign elements, even if only in whole ligands, so a solid may be favoured within a window too. Of several, the one that gains most for each of its atoms is named, though another may be more stable. All four functionals put every checked deposition from a halide, a carbonyl or RuO4 too far uphill, by about half of its enthalpy's mean size, so a lack of growth, or etching, may be false even where they agree.", "doubt": "For this halide the functionals may err downhill. rev-vdW-DF2's enthalpy of NiCl2(g) → Ni(s) + Cl2(g) at 25 °C is 0.29 eV, 63% under CCSD(T)'s 0.78 (which uses the metal's measured sublimation), and optB88-vdW's is near it. So their growth, above all by the precursor alone, may be false or begin too cold. Any metal from the precursor by itself grows at this compound face's rates, though it would soon cover the face, so such growth may be false. In rev-vdW-DF2 NiCl2's dose is over 10,000 times its vapour pressure at 50 to 275 °C, so it would probably just condense there. The model doesn't let it, so any growth there may be false. In rev-vdW-DF2 at 75 to 400 °C a dose converts or removes nearly all of the main solid in the one layer within reach, so with a deeper reach it might go on. Near or below the simulated amounts of C*, DFT's layers rebuild the face or react, so their saturation is unsure, and a real face may go on reacting.", "rev-vdW-DF2": {"outcomes": {"50 °C": "growth, off the film's composition; the co-reactant by itself, from the clean face, goes on depositing its own metal", "75 to 200 °C": "the cycles deposit an excess of the co-reactant's metal, off the film's composition; a dose converts or removes nearly all of the main solid within reach, so the amounts may depend on that assumed depth; the co-reactant by itself, from the clean face, goes on depositing its own metal", "225 to 250 °C": "unlimited growth, off the film's composition; a dose converts or removes nearly all of the main solid within reach, so the amounts may depend on that assumed depth; the co-reactant by itself, from the clean face, goes on depositing its own metal", "275 to 300 °C": "unlimited growth, off the film's composition, with solid NiCl2 favoured; a dose converts or removes nearly all of the main solid within reach, so the amounts may depend on that assumed depth; the co-reactant by itself, from the clean face, goes on depositing its own metal", "325 to 650 °C": "unlimited growth, off the film's composition, with solid C favoured; a dose converts or removes nearly all of the main solid within reach, so the amounts may depend on that assumed depth; the co-reactant by itself, from the clean face, goes on depositing its own metal"}, "°C": [100, 150, 200, 250, 300, 350, 400], "Ni in a cycle": [23, 26, 29, 39, 38, 35, 33], "Al in a cycle": [700, 8100, 54000, 220000, 560000, 840000, 1000000], "Ni from the precursor alone": [-0.015, 0, 0.073, 0.23, 0.45, 1.9, 7.8], "atoms from AlH(CH3)2 alone, in one dose after a long exposure of the clean face": [680, 8000, 54000, 220000, 560000, 840000, 1000000]}, "r²SCAN+rVV10": {"outcomes": {"50 to 75 °C": "self-limited growth, off the film's composition", "100 °C": "growth; a dose converts or removes nearly all of the main solid within reach, so the amounts may depend on that assumed depth; the co-reactant by itself, from the clean face, goes on depositing its own metal", "125 °C": "growth, off the film's composition, with solid Al4C3 favoured; a dose converts or removes nearly all of the main solid within reach, so the amounts may depend on that assumed depth; the co-reactant by itself, from the clean face, goes on depositing its own metal", "150 °C": "the cycles deposit an excess of the co-reactant's metal, off the film's composition, with solid Al4C3 favoured; a dose converts or removes nearly all of the main solid within reach, so the amounts may depend on that assumed depth; the co-reactant by itself, from the clean face, goes on depositing its own metal", "175 to 200 °C": "the cycles deposit an excess of the co-reactant's metal, off the film's composition, with solid C favoured; a dose converts or removes nearly all of the main solid within reach, so the amounts may depend on that assumed depth; the co-reactant by itself, from the clean face, goes on depositing its own metal", "225 to 250 °C": "unlimited growth, off the film's composition, with solid C favoured; a dose converts or removes nearly all of the main solid within reach, so the amounts may depend on that assumed depth; the co-reactant by itself, from the clean face, goes on depositing its own metal", "275 to 300 °C": "unlimited growth, off the film's composition, with solid NiCl2 favoured; a dose converts or removes nearly all of the main solid within reach, so the amounts may depend on that assumed depth; the co-reactant by itself, from the clean face, goes on depositing its own metal", "325 °C": "unlimited growth, off the film's composition; a dose converts or removes nearly all of the main solid within reach, so the amounts may depend on that assumed depth; the co-reactant by itself, from the clean face, goes on depositing its own metal", "350 to 650 °C": "unlimited growth, off the film's composition, with solid C favoured; a dose converts or removes nearly all of the main solid within reach, so the amounts may depend on that assumed depth; the co-reactant by itself, from the clean face, goes on depositing its own metal"}, "°C": [100, 150, 200, 250, 300, 350, 400], "Ni in a cycle": [8.1, 18, 21, 35, 39, 45, 41], "Al in a cycle": [6.3, 130, 3000, 29000, 140000, 470000, 1000000], "Ni from the precursor alone": [0.02, -0.016, 0.026, 0, 0, 0, 0], "atoms from AlH(CH3)2 alone, in one dose after a long exposure of the clean face": [3.1, 140, 2600, 29000, 140000, 470000, 1000000]}, "optB88-vdW": {"outcomes": {"50 to 75 °C": "growth, off the film's composition; a dose converts or removes nearly all of the main solid within reach, so the amounts may depend on that assumed depth; the co-reactant by itself, from the clean face, goes on depositing its own metal", "100 to 200 °C": "the cycles deposit an excess of the co-reactant's metal, off the film's composition; a dose converts or removes nearly all of the main solid within reach, so the amounts may depend on that assumed depth; the co-reactant by itself, from the clean face, goes on depositing its own metal", "225 °C": "unlimited growth, off the film's composition; a dose converts or removes nearly all of the main solid within reach, so the amounts may depend on that assumed depth; the co-reactant by itself, from the clean face, goes on depositing its own metal", "250 to 300 °C": "unlimited growth, off the film's composition, with solid NiCl2 favoured; a dose converts or removes nearly all of the main solid within reach, so the amounts may depend on that assumed depth; the co-reactant by itself, from the clean face, goes on depositing its own metal", "325 to 650 °C": "unlimited growth, off the film's composition, with solid C favoured; a dose converts or removes nearly all of the main solid within reach, so the amounts may depend on that assumed depth; the co-reactant by itself, from the clean face, goes on depositing its own metal"}, "°C": [100, 150, 200, 250, 300, 350, 400], "Ni in a cycle": [23, 25, 29, 38, 38, 35, 32], "Al in a cycle": [130, 1400, 9800, 48000, 140000, 260000, 350000], "Ni from the precursor alone": [-0.027, 0.02, 0.017, 0.076, 0.17, 0.64, 2.0], "atoms from AlH(CH3)2 alone, in one dose after a long exposure of the clean face": [100, 1300, 9800, 48000, 140000, 260000, 350000]}, "RPBE": {"outcomes": {"50 °C": "growth, off the film's composition; a dose converts or removes nearly all of the main solid within reach, so the amounts may depend on that assumed depth; the co-reactant by itself, from the clean face, goes on depositing its own metal", "75 °C": "the cycles deposit an excess of the co-reactant's metal, off the film's composition; a dose converts or removes nearly all of the main solid within reach, so the amounts may depend on that assumed depth", "100 to 125 °C": "self-limited growth, off the film's composition", "150 °C": "growth; the co-reactant by itself, from the clean face, goes on depositing its own metal", "175 °C": "growth; a dose converts or removes nearly all of the main solid within reach, so the amounts may depend on that assumed depth; the co-reactant by itself, from the clean face, goes on depositing its own metal", "200 °C": "the cycles deposit an excess of the co-reactant's metal, off the film's composition, with solid C favoured; a dose converts or removes nearly all of the main solid within reach, so the amounts may depend on that assumed depth; the co-reactant by itself, from the clean face, goes on depositing its own metal", "225 to 300 °C": "unlimited growth, off the film's composition, with solid C favoured; a dose converts or removes nearly all of the main solid within reach, so the amounts may depend on that assumed depth; the co-reactant by itself, from the clean face, goes on depositing its own metal", "325 °C": "unlimited growth, off the film's composition; a dose converts or removes nearly all of the main solid within reach, so the amounts may depend on that assumed depth; the co-reactant by itself, from the clean face, goes on depositing its own metal", "350 to 550 °C": "unlimited growth, off the film's composition, with solid C favoured; a dose converts or removes nearly all of the main solid within reach, so the amounts may depend on that assumed depth; the co-reactant by itself, from the clean face, goes on depositing its own metal", "575 to 650 °C": "the cycles deposit an excess of the co-reactant's metal, off the film's composition, with solid C favoured; a dose converts or removes nearly all of the main solid within reach, so the amounts may depend on that assumed depth; the co-reactant by itself, from the clean face, goes on depositing its own metal"}, "°C": [100, 150, 200, 250, 300, 350, 400], "Ni in a cycle": [9.4, 6.1, 22, 34, 34, 34, 32], "Al in a cycle": [0.73, 4.9, 60, 800, 6200, 31000, 64000], "Ni from the precursor alone": [0.023, 0.02, 0, -0.018, 0.0079, 0, 0], "atoms from AlH(CH3)2 alone, in one dose after a long exposure of the clean face": [0.091, 3.8, 65, 790, 6200, 31000, 64000]}, "rev-vdW-DF2, if every adsorbate crowds every other": {"50 °C": "no growth of NiAl, with solid AlCl3 favoured", "75 °C": "no growth of NiAl, with solid NiCl2 favoured", "100 to 225 °C": "no growth of NiAl; the co-reactant by itself, from the clean face, goes on depositing its own metal", "250 to 375 °C": "the cycles deposit an excess of the co-reactant's metal, off the film's composition; a dose converts or removes nearly all of the main solid within reach, so the amounts may depend on that assumed depth; the co-reactant by itself, from the clean face, goes on depositing its own metal", "400 to 650 °C": "unlimited growth, off the film's composition, with solid C favoured; a dose converts or removes nearly all of the main solid within reach, so the amounts may depend on that assumed depth; the co-reactant by itself, from the clean face, goes on depositing its own metal"}, "rev-vdW-DF2, if a metal atom can join or leave the film with one halogen, as at a kink": {"50 °C": "growth, off the film's composition; a dose converts or removes nearly all of the main solid within reach, so the amounts may depend on that assumed depth; the co-reactant by itself, from the clean face, goes on depositing its own metal", "75 to 200 °C": "the cycles deposit an excess of the co-reactant's metal, off the film's composition; a dose converts or removes nearly all of the main solid within reach, so the amounts may depend on that assumed depth; the co-reactant by itself, from the clean face, goes on depositing its own metal", "225 to 300 °C": "unlimited growth, off the film's composition, with solid NiCl2 favoured; a dose converts or removes nearly all of the main solid within reach, so the amounts may depend on that assumed depth; the co-reactant by itself, from the clean face, goes on depositing its own metal", "325 to 650 °C": "unlimited growth, off the film's composition, with solid C favoured; a dose converts or removes nearly all of the main solid within reach, so the amounts may depend on that assumed depth; the co-reactant by itself, from the clean face, goes on depositing its own metal"}}, "one_simulated_cycle": {"about": "Cycle 100 of rev-vdW-DF2's simulation at 50 °C, on each nm². Only the largest amounts are given.", "doses": [{"dose": "NiCl2", "gases_given_off_less_taken_up": {"[NiCl2]2(g)": -5.6, "H2(g)": 3.9, "HCl(g)": 3.5, "Al(CH3)3(g)": 2.6, "Al(CH3)Cl2(g)": 1.7, "Al(CH3)2Cl(g)": 1.3, "AlH(CH3)Cl(g)": 0.69}, "left_after_its_purge": {"H*": 6.8, "Cl*": 6.4, "Al(CH3)Cl2*": 2.1, "Ni*": 1.0, "NiHCl*": 0.67, "AlCl3*": 0.53}, "change_in_solids": {"NiAl(s)": 14, "NiAl3(s)": -1.9, "Ni2Al3(s)": -1.5}}, {"dose": "AlH(CH3)2", "gases_given_off_less_taken_up": {"AlH(CH3)2(g)": -71, "Al(CH3)3(g)": 46, "H2(g)": 38, "Al(CH3)2Cl(g)": 13, "[AlH(CH3)2]2(g)": -9.0, "[AlH(CH3)2]3(g)": -0.068, "Al(CH3)Cl2(g)": 0.051}, "left_after_its_purge": {"CH3*": 8.1, "H*": 7.1, "Al*": 6.4, "AlH2(CH3)*": 6.1, "Al(CH3)*": 0.74, "AlH(CH3)*": 0.2}, "change_in_solids": {"NiAl(s)": -14, "NiAl3(s)": 6.1, "Ni2Al3(s)": 5.0, "Ni3Al4(s)": 0.026}}]}, "simulated_window_up_to_400_°C": {"rev-vdW-DF2": "none", "r²SCAN+rVV10": "none", "optB88-vdW": "none", "RPBE": "none", "agreement": "No functional has one.", "rev-vdW-DF2, if every adsorbate crowds every other": "none", "rev-vdW-DF2, if the steps whose tops weren't found have no barrier": "none", "rev-vdW-DF2, if a metal atom can join or leave the film with one halogen, as at a kink": "none", "self-limited growth, without the window's other conditions": {"rev-vdW-DF2": "none", "r²SCAN+rVV10": "50 to 75 °C", "optB88-vdW": "none", "RPBE": "100 to 125 °C"}}}